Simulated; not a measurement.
{"formula": "LaYCu2O2Te2", "space_group": "P4mm", "property": "shifts of the vibrations at Γ with pressure", "method": {"name": "harmonic modes at Γ, from force constants by perturbation theory in r²SCAN, in cells with 2% less and more volume, with the shape and atoms relaxed", "program": "The DFT code, with our own scripts for the modes and their slopes", "known_error": "In our tests on 14 insulators without moments, half of 62 measured slopes, all under 10 cm⁻¹ per GPa, were met within 0.4, and nine in ten within 1.1."}, "notes": ["A Grüneisen parameter is −d ln ν/d ln V, and a slope is that times the frequency over the bulk modulus, both at zero pressure and 0 K.", "Under 50 cm⁻¹ neither a Grüneisen parameter nor a slope counts as a value, since a small error in the forces can change them much.", "In our tests, two codes' Grüneisen parameters differed by up to 0.15 for lines above 170 cm⁻¹, and mostly by up to 0.4 for those from 90 to 150, and none under 90 was compared. For a line near 90 cm⁻¹ that pressure softens fast, they were −5.9 and −4.4.", "Polar modes are taken at their transverse frequencies.", "The values leave out spin–orbit coupling.", "The remaining notes are on the crystal's structure and ground state.", "r²SCAN puts Cu's and Ag's filled d levels too high, so such a compound's gap is typically 0.6 to 1.1 eV too narrow, and can close.", "With spin–orbit coupling a gap in r²SCAN is usually too narrow, so it needn't be nearer the real one than the gap without."], "caution": "Some of these results are doubtful; see the notes after them.", "values": {"highest_mode_slope_cm-1_per_GPa": 5.1, "highest_mode_gruneisen_parameter": 0.87, "least_gruneisen_parameter_of_modes_from_50_cm-1": 0.63, "modes": [{"frequency_cm-1": 34, "symmetry": "E", "allowed_in": "Raman and infrared", "gruneisen_parameter": null, "slope_cm-1_per_GPa": null, "kinetic_energy_and_motion": "Cu 53%, Te 43%"}, {"frequency_cm-1": 61, "symmetry": "E", "allowed_in": "Raman and infrared", "gruneisen_parameter": 4.3, "slope_cm-1_per_GPa": 3.5, "kinetic_energy_and_motion": "Cu 33%, Y 24%, La 24%"}, {"frequency_cm-1": 85, "symmetry": "A1", "allowed_in": "Raman and infrared", "gruneisen_parameter": 2.2, "slope_cm-1_per_GPa": 2.5, "kinetic_energy_and_motion": "La 33%, Y 22%, Te 21%"}, {"frequency_cm-1": 108, "symmetry": "B1", "allowed_in": "Raman", "gruneisen_parameter": 2.5, "slope_cm-1_per_GPa": 3.5, "kinetic_energy_and_motion": "Cu 100%"}, {"frequency_cm-1": 115, "symmetry": "E", "allowed_in": "Raman and infrared", "gruneisen_parameter": 2.9, "slope_cm-1_per_GPa": 4.4, "kinetic_energy_and_motion": "Cu 51%, Te 46%"}, {"frequency_cm-1": 131, "symmetry": "E", "allowed_in": "Raman and infrared", "gruneisen_parameter": 2.0, "slope_cm-1_per_GPa": 3.5, "kinetic_energy_and_motion": "Te 34%, Cu 34%, Y 20%"}, {"frequency_cm-1": 141, "symmetry": "A1", "allowed_in": "Raman and infrared", "gruneisen_parameter": 1.4, "slope_cm-1_per_GPa": 2.7, "kinetic_energy_and_motion": "Te 97%"}, {"frequency_cm-1": 142, "symmetry": "E", "allowed_in": "Raman and infrared", "gruneisen_parameter": 2.0, "slope_cm-1_per_GPa": 3.8, "kinetic_energy_and_motion": "La 36%, Y 31%, Te 24%"}, {"frequency_cm-1": 147, "symmetry": "A1", "allowed_in": "Raman and infrared", "gruneisen_parameter": 2.2, "slope_cm-1_per_GPa": 4.4, "kinetic_energy_and_motion": "Cu 60%, Te 39%"}, {"frequency_cm-1": 203, "symmetry": "A1", "allowed_in": "Raman and infrared", "gruneisen_parameter": 0.73, "slope_cm-1_per_GPa": 2.0, "kinetic_energy_and_motion": "Y 56%, La 41%"}, {"frequency_cm-1": 309, "symmetry": "E", "allowed_in": "Raman and infrared", "gruneisen_parameter": 1.39, "slope_cm-1_per_GPa": 5.7, "kinetic_energy_and_motion": "O 89%; stretches Y–O and La–O"}, {"frequency_cm-1": 318, "symmetry": "B1", "allowed_in": "Raman", "gruneisen_parameter": 0.86, "slope_cm-1_per_GPa": 3.7, "kinetic_energy_and_motion": "O 100%"}, {"frequency_cm-1": 425, "symmetry": "A1", "allowed_in": "Raman and infrared", "gruneisen_parameter": 0.63, "slope_cm-1_per_GPa": 3.6, "kinetic_energy_and_motion": "O 90%; stretches La–O and Y–O"}, {"frequency_cm-1": 443, "symmetry": "E", "allowed_in": "Raman and infrared", "gruneisen_parameter": 0.87, "slope_cm-1_per_GPa": 5.1, "kinetic_energy_and_motion": "O 100%; stretches La–O and Y–O"}], "bulk_modulus_GPa": 75, "percent_change_of_axes_for_1_percent_of_volume": {"a": 0.24, "c": 0.52}}, "structure": {"cell": {"a": 4.079, "c": 9.401}, "sites": [["La", "1a", 0, 0, 0], ["Y", "1b", 0.5, 0.5, 0.24], ["Cu", "2c", 0.5, 0, 0.6211], ["O", "2c", 0.5, 0, 0.1323], ["Te", "1a", 0, 0, 0.4416], ["Te", "1b", 0.5, 0.5, 0.7997]], "relaxed_in": "r²SCAN", "starting_structure": "a calculated one from the Open Quantum Materials Database"}, "ground_state": {"method": "r²SCAN", "program": "dft", "energy_above_hull_meV_per_atom": 38, "magnetic_order": "none"}, "notes_on_the_results": {"notes": ["Its harmonic spectrum, by frozen waves, has a mode of 11i cm⁻¹ at Z, so the crystal may distort at 0 K, and all of this is for the undistorted structure."]}, "run_times": {"this_property": ["r²SCAN relaxation in a fixed cell, 5 runs (8 atoms, 256 k-points): from 20 s (1 step) to 44 s (4 steps) on 4 vCPUs (AMD EPYC), summing to 2.5 min.", "r²SCAN DFPT Γ-point phonons with their ground state, 3 runs (8 atoms, 100 k-points): 22 to 27 s each on 16 vCPUs (Intel Xeon), summing to 72 s.", "Together these used 29 vCPU-minutes."]}}